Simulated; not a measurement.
{"formula": "Tl3Sc2PuSe6", "space_group": "C2/m", "property": "band gap", "method": {"name": "HSE06, without phonons or spin–orbit coupling", "program": "dft", "known_error": "We have no test on such magnets, and in our tests on four magnetic dioxides of actinides HSE06 missed the measured gap by 0.3 eV on average."}, "notes": ["Whether the gap is direct is judged in the zone of the magnetic cell, which is twice as large as the crystal's primitive cell and folds its bands.", "Spin–orbit coupling, which is left out, splits a partly filled f shell, and may change this gap markedly.", "The remaining notes are on the crystal's structure and ground state.", "A partly filled 5f shell has several states in r²SCAN, and a calculation can end in one that is up to 0.1 eV per atom above the lowest, with another gap and another ranking of the magnetic orders.", "r²SCAN puts the filled 5f levels of plutonium too high and the empty ones too low, so the real gap may be much wider than r²SCAN's.", "r²SCAN+rVV10 can choose the wrong magnetic order, or give one to a crystal that really has none."], "caution": "The crystal's structure or ground state is in some doubt; see the notes after the results.", "values": {"band_gap_eV": 1.5, "gap_type": "indirect", "least_direct_gap_eV": 1.56, "band_gap_with_spin_orbit_eV": null}, "structure": {"cell": {"a": 7.006, "b": 12.123, "c": 7.985, "beta": 106.98}, "sites": [["Tl", "2a", 0, 0, 0], ["Tl", "4g", 0, 0.3386, 0], ["Sc", "4h", 0, 0.167, 0.5], ["Pu", "2d", 0, 0.5, 0.5], ["Se", "4i", 0.2143, 0, 0.6966], ["Se", "8j", 0.2429, 0.3243, 0.7014]], "relaxed_in": "r²SCAN+rVV10", "starting_structure": "a calculated one from the Alexandria database"}, "ground_state": {"method": "r²SCAN+rVV10", "program": "dft", "energy_above_hull_meV_per_atom": 8, "band_gap_eV": 0.85, "band_gap_with_spin_orbit_eV": 0.76, "magnetic_order": "antiferromagnetic"}, "notes_on_the_results": {"notes": ["HSE06 with spin–orbit coupling isn't set up here for magnets. The change that the coupling makes in r²SCAN+rVV10 would leave a gap of 1.41 eV, but what it does to this partly filled shell there needn't hold in HSE06.", "The remaining notes are on the crystal's structure and ground state.", "The ground state's moments on plutonium are the spins alone, without the orbital moments that spin–orbit coupling brings. The real moments on plutonium, and their order, may be quite different, or they may vanish.", "In its magnetic order, a distortion strains the crystal by up to 0.3%, which is averaged out in the structure that is given.", "The ground state's band edges weren't searched for again with spin–orbit coupling, so its gap with that may be too wide."]}, "run_times": {"this_property": ["HSE06 single point with band energies, 2 runs (24 atoms, 18 k-points, bands at 8 k-points, spin-polarised): 70 to 86 min each on 32 vCPUs (Intel Xeon).", "PBEsol+U single point, 2 runs (24 atoms, 4 k-points, spin-polarised): 20 s to 3.4 min each on 4 vCPUs (AMD EPYC).", "PBEsol+U search for the lowest filling of the orbitals (24 atoms, 4 k-points, spin-polarised, light settings): 4.1 min on 4 vCPUs (AMD EPYC).", "Together these used 84 vCPU-hours."]}}